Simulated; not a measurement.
{"material": "amorphous B₂₇N₂₇H₂₄Si₂₂ at 2.616 g/cm³", "family": "covalent amorphous films", "design": {"base": "Si", "second": "B", "second_percent": 27, "third": "N", "third_percent": 27, "fourth": "H", "fourth_percent": 24, "packing": 101}, "nominal_atomic_percent": {"B": 27.0, "H": 24.0, "N": 27.0, "Si": 22.0}, "method": "One cell of this glass, which learned potentials quenched from the melt and DFT then relaxed. One cell's values scatter about the glass's. Springs hindered gas molecules from forming while it was hot, and where there is Si they also hinder any O from bonding to C or H. The density is an input. So fast a quench leaves far more dangling bonds than a real film has, and the composition may really crystallise or unmix. VASP then calculated the cells in r²SCAN+rVV10 at one k-point, without spin. A cell counts as relaxed if no force is over 0.15 eV/Å. A learned potential proposes how the ions follow a strain or a field, and directions in which it slides are pinned. That can leave one cell's modulus a fifth too high. The moduli are Voigt's averages, an upper bound. Neighbours are counted within 0.4 Å of the sum of their covalent radii but not across four-membered rings, and their means are over the atoms other than hydrogen. The mean bond length averages each kind of bond's median, and leaves out bonds to hydrogen. The formation energy is from the elements' crystals and molecules, whose runs had their own cutoff and k-meshes, with no correction. The electrons' responses are plain r²SCAN's. The spectrum is of independent electrons on a finer mesh, with the empty bands raised by HSE06's shift. The index is at 633 nm, from ε∞ in a finite field, with that spectrum's dispersion. A defect's absorption can pull a cell's index below √ε∞.", "check_against_measurements": {"summary": "Against measurements on deposited films, at their measured densities, this method's mean error, and its root-mean-square error in a change, were: Young's modulus 15% high and 31% (9 cases, and 4 with no value); index 31% high and 76% (10 cases, and 7 with no value); dielectric constant κ 4% low and 23% (13 cases, and 1 with no value). Over amorphous materials of all sorts, they were 1% high and 2% for 50 bond lengths, and 1% high and 13% for 53 coordination numbers. The index did no better than predicting no change. No formation energy or thermal conductivity was compared.", "properties": {"Young's modulus": {"bar": "missed, with an error in a change of 31%, against a bar of 22% and 143% for predicting no change", "least_change_taken_as_resolved": "37%"}, "dielectric constant κ": {"bar": "missed, with an error in a change of 23%, against a bar of 15% and 40% for predicting no change", "least_change_taken_as_resolved": "27%"}, "mean bond length": {"bar": "missed, with an error in a change of 2.7% among films, against a bar of 2% and 22% for predicting no change", "least_change_taken_as_resolved": "4%"}, "mean coordination number": {"bar": "missed, with an error in a change of 13% (15% among films), against a bar of 10% and 69% for predicting no change", "least_change_taken_as_resolved": "17%"}}, "failed": {"refractive index": "an error in a change of 76%, against a bar of 3.5% and 18% for predicting no change"}}, "atoms_in_the_cell": {"B": 33, "H": 30, "N": 33, "Si": 27}, "density_g_per_cm3": 2.616, "youngs_modulus_gpa": 239.646, "mean_coordination": 3.957, "mean_bond_length_angstrom": 1.749, "formation_energy_ev_per_atom": -0.397, "pressure_gpa": 9.242, "bulk_modulus_gpa": 163.133, "shear_modulus_gpa": 95.464, "failures": [], "structure_from_the_learned_potential": {"cubic_cell_side_angstrom": 10.067, "positions_angstrom": {"B": [[5.868, 2.586, 1.961], [2.683, 1.781, 1.053], [5.904, 2.823, 9.552], [8.039, 6.225, 0.184], [5.467, 5.981, 3.055], [6.963, 4.352, 5.468], [0.571, 4.744, 5.601], [1.764, 1.477, 5.247], [2.617, 8.631, 4.846], [9.61, 5.74, 1.997], [2.382, 7.068, 5.578], [0.826, 0.133, 4.799], [9.84, 9.287, 3.993], [9.681, 9.396, 5.665], [5.971, 0.419, 6.545], [0.807, 6.557, 5.084], [5.009, 5.352, 6.595], [0.142, 1.957, 4.795], [4.928, 0.704, 0.431], [3.429, 3.117, 8.375], [3.691, 6.053, 5.933], [2.851, 4.067, 9.723], [2.324, 2.326, 9.594], [3.426, 2.834, 3.136], [2.737, 8.547, 6.623], [8.201, 7.754, 1.981], [0.211, 7.692, 3.476], [1.889, 7.351, 3.861], [1.43, 5.012, 9.467], [1.412, 9.061, 3.59], [7.521, 7.203, 5.553], [9.574, 1.181, 1.253], [7.981, 2.565, 3.51]], "H": [[0.457, 5.483, 4.531], [3.677, 0.298, 2.182], [1.851, 9.516, 2.587], [4.771, 5.909, 0.287], [1.396, 5.284, 2.903], [5.021, 0.002, 7.374], [2.779, 1.32, 4.65], [8.379, 1.941, 5.648], [8.554, 0.982, 2.003], [7.219, 6.878, 6.688], [0.498, 0.849, 1.836], [6.862, 1.103, 9.148], [2.001, 1.318, 6.45], [9.885, 4.177, 4.829], [4.654, 0.547, 9.336], [8.422, 5.387, 3.499], [0.404, 4.723, 0.03], [1.13, 4.936, 8.294], [6.316, 9.603, 5.836], [3.58, 4.461, 8.779], [8.306, 10.022, 0.172], [5.605, 5.373, 2.027], [3.21, 5.5, 1.894], [7.246, 8.37, 5.435], [8.752, 9.975, 6.133], [4.819, 1.609, 8.466], [7.542, 3.412, 4.529], [2.605, 1.596, 8.675], [3.552, 4.176, 0.601], [3.151, 9.422, 9.035]], "N": [[8.649, 5.242, 1.039], [3.165, 3.23, 6.924], [5.902, 9.642, 0.799], [0.612, 4.862, 2.423], [9.211, 0.38, 0.101], [7.457, 8.693, 2.776], [9.59, 2.493, 3.589], [3.123, 3.764, 4.193], [2.534, 7.686, 0.773], [0.092, 7.883, 9.347], [4.97, 2.629, 8.329], [3.502, 0.527, 1.196], [5.087, 9.854, 3.483], [7.253, 3.018, 2.227], [7.04, 3.696, 9.567], [5.48, 4.182, 5.687], [7.494, 7.411, 0.746], [7.35, 1.257, 3.963], [4.78, 7.462, 2.713], [5.454, 2.141, 0.644], [5.524, 5.345, 7.94], [9.325, 2.147, 6.0], [4.893, 2.454, 3.062], [9.487, 7.146, 2.361], [0.578, 0.369, 8.031], [7.687, 8.867, 8.505], [7.7, 4.233, 6.744], [8.076, 6.099, 8.812], [5.165, 7.998, 8.948], [5.257, 1.465, 5.753], [9.686, 2.754, 0.955], [9.629, 3.044, 8.258], [2.286, 2.483, 2.27]], "Si": [[4.348, 4.949, 4.441], [7.194, 5.845, 4.156], [8.088, 3.655, 0.893], [9.453, 7.512, 6.031], [1.506, 6.923, 9.609], [5.57, 7.349, 5.785], [7.391, 0.437, 7.933], [4.593, 8.541, 7.398], [9.356, 3.839, 6.739], [9.37, 1.438, 7.678], [4.788, 2.844, 6.552], [7.129, 4.825, 8.238], [2.522, 9.355, 0.301], [4.415, 8.472, 4.25], [4.603, 6.39, 8.979], [1.319, 9.746, 6.688], [8.858, 7.552, 8.234], [3.109, 6.922, 2.229], [0.599, 3.167, 9.554], [0.605, 3.147, 2.401], [5.622, 1.272, 4.105], [2.715, 6.807, 7.633], [5.841, 8.889, 2.297], [8.293, 10.067, 3.3], [6.567, 8.496, 9.76], [2.115, 3.52, 5.578], [0.422, 9.571, 9.511]]}}, "structure_relaxed_by_dft": {"cubic_cell_side_angstrom": 10.067, "positions_angstrom": {"B": [[5.863, 2.596, 1.963], [2.726, 1.764, 1.03], [5.867, 2.852, 9.569], [8.039, 6.229, 0.196], [5.429, 6.015, 3.086], [6.959, 4.362, 5.453], [0.576, 4.733, 5.609], [1.71, 1.453, 5.25], [2.547, 8.714, 4.826], [9.606, 5.733, 2.001], [2.354, 7.129, 5.577], [1.022, 10.03, 4.786], [9.876, 9.307, 3.976], [9.745, 9.346, 5.657], [5.972, 0.399, 6.542], [0.813, 6.563, 5.07], [4.964, 5.363, 6.603], [0.15, 2.027, 4.786], [4.944, 0.702, 0.443], [3.421, 3.107, 8.355], [3.649, 6.069, 5.931], [2.81, 4.049, 9.704], [2.359, 2.277, 9.571], [3.424, 2.829, 3.123], [2.779, 8.588, 6.65], [8.214, 7.764, 2.006], [0.193, 7.657, 3.514], [1.903, 7.331, 3.846], [1.367, 4.962, 9.475], [1.396, 8.975, 3.483], [7.447, 7.2, 5.582], [9.563, 1.162, 1.331], [7.976, 2.595, 3.51]], "H": [[0.579, 5.436, 4.524], [3.665, 0.254, 2.182], [1.81, 9.437, 2.465], [4.763, 5.93, 0.283], [1.393, 5.28, 2.89], [5.054, 0.027, 7.449], [2.776, 1.372, 4.732], [8.369, 1.953, 5.593], [8.519, 1.077, 2.058], [7.231, 6.809, 6.705], [0.493, 0.861, 1.917], [6.894, 1.066, 9.143], [1.909, 1.351, 6.475], [9.928, 4.164, 4.809], [4.667, 0.535, 9.346], [8.405, 5.415, 3.489], [0.325, 4.712, 0.001], [1.06, 4.908, 8.302], [6.318, 9.586, 5.824], [3.481, 4.453, 8.718], [8.243, 0.257, 0.019], [5.525, 5.344, 2.084], [3.209, 5.495, 1.838], [7.377, 8.396, 5.521], [8.857, 10.019, 6.11], [4.823, 1.611, 8.491], [7.543, 3.427, 4.521], [2.59, 1.52, 8.658], [3.545, 4.176, 0.561], [3.117, 9.426, 9.011]], "N": [[8.645, 5.238, 1.039], [3.172, 3.2, 6.898], [5.97, 9.701, 0.84], [0.614, 4.852, 2.405], [9.207, 0.237, 0.3], [7.481, 8.709, 2.812], [9.602, 2.514, 3.581], [3.112, 3.75, 4.183], [2.525, 7.664, 0.729], [0.122, 7.856, 9.308], [4.958, 2.637, 8.34], [3.512, 0.473, 1.189], [5.105, 9.88, 3.5], [7.251, 3.027, 2.224], [7.031, 3.689, 9.567], [5.465, 4.205, 5.683], [7.516, 7.423, 0.768], [7.366, 1.274, 3.967], [4.753, 7.499, 2.712], [5.428, 2.156, 0.652], [5.521, 5.36, 7.94], [9.312, 2.153, 5.966], [4.9, 2.469, 3.07], [9.49, 7.136, 2.378], [0.511, 0.355, 8.071], [7.749, 8.869, 8.494], [7.685, 4.194, 6.746], [8.077, 6.087, 8.828], [5.236, 8.066, 8.988], [5.279, 1.465, 5.773], [9.677, 2.726, 0.942], [9.645, 3.018, 8.234], [2.305, 2.461, 2.25]], "Si": [[4.297, 4.977, 4.45], [7.17, 5.851, 4.159], [8.092, 3.651, 0.887], [9.411, 7.479, 6.001], [1.501, 6.856, 9.579], [5.514, 7.387, 5.784], [7.394, 0.411, 7.906], [4.635, 8.576, 7.436], [9.357, 3.867, 6.745], [9.347, 1.437, 7.613], [4.804, 2.852, 6.551], [7.12, 4.82, 8.234], [2.51, 9.34, 0.286], [4.358, 8.539, 4.249], [4.669, 6.463, 8.984], [1.311, 9.723, 6.763], [8.868, 7.519, 8.217], [3.088, 6.908, 2.197], [0.623, 3.109, 9.544], [0.625, 3.136, 2.375], [5.643, 1.293, 4.116], [2.775, 6.812, 7.635], [5.86, 8.914, 2.321], [8.326, 0.035, 3.288], [6.646, 8.551, 9.799], [2.104, 3.487, 5.563], [0.375, 9.54, 9.556]]}}, "run_times": ["melt and quenches on learned NEPs in LAMMPS, and an anneal on PET-MAD-S 1.6, 6 runs (118 to 123 atoms): 6,238 to 6,850 s each on 4 vCPUs (AMD EPYC).", "r²SCAN+rVV10 relaxation in VASP, 5 runs (118 to 123 atoms): 349 to 956 s each on 16 vCPUs (AMD EPYC, Intel Xeon).", "r²SCAN response to a field in VASP, 3 runs (118 to 123 atoms): 480 to 1,292 s each on 16 vCPUs (Intel Xeon).", "r²SCAN+rVV10 force constants in VASP, 3 runs (118 to 123 atoms): 428 to 759 s each on 16 vCPUs (AMD EPYC, Intel Xeon).", "r²SCAN+rVV10 elastic constants in VASP, 5 runs (118 to 123 atoms): 488 to 995 s each on 16 vCPUs (AMD EPYC, Intel Xeon).", "HSE06 levels in VASP, 3 runs (118 to 123 atoms): 53 to 98 s each on 16 vCPUs (AMD EPYC, Intel Xeon).", "r²SCAN optical spectrum in VASP, 3 runs (118 to 123 atoms): 235 to 416 s each on 16 vCPUs (AMD EPYC, Intel Xeon)."]}